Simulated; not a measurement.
{"formula": "NaBa2IO6", "space_group": "Fm-3m", "property": "refractive index and optical absorption", "method": {"name": "r²SCAN by independent particles, moved to HSE06's gap, without excitons, local fields, phonons or spin–orbit coupling", "program": "dft", "known_error": "In our tests on 54 crystals with direct gaps over 1.2 eV, it missed the refractive index measured below the gap by 3% on average, while Abbe numbers were about a quarter too high, and absorption near the edge was often only half the measured."}, "notes": ["If p, d or f levels of I form a band edge, spin–orbit coupling mixes them, which can brighten a weak or forbidden transition, though not one that parity forbids.", "The remaining notes are on the crystal's structure and ground state.", "The gap in r²SCAN is typically 20 to 30% too narrow, by our tests."], "values": {"refractive_index_at_long_wavelengths": 1.84, "electronic_permittivity": 3.39, "refractive_index_at_589_nm": 1.87, "abbe_number": 49, "onset_of_direct_absorption_at_1_per_μm_eV": 5.22, "onset_above_band_gap_eV": 0.83, "onset_of_direct_absorption_at_10_per_μm_eV": 5.88, "direct_absorption_at_589_nm_per_μm": 0, "efficiency_of_an_ideal_solar_cell_0.5_μm_thick_by_direct_absorption_percent": 0.0}, "structure": {"cell": {"a": 8.344}, "sites": [["Na", "4a", 0, 0, 0], ["Ba", "8c", 0.25, 0.25, 0.25], ["I", "4b", 0.5, 0.5, 0.5], ["O", "24e", 0.2744, 0, 0]], "relaxed_in": "r²SCAN", "starting_structure": "a calculated one from the Materials Project"}, "ground_state": {"method": "r²SCAN", "program": "dft", "energy_above_hull_meV_per_atom": 0, "magnetic_order": "none"}, "notes_on_the_results": {"notes": ["Every transition is moved up by 1.13 eV, which makes the least direct gap 4.39 eV, as in HSE06. That is also its band gap.", "The transition across r²SCAN's least direct gap, at Γ, is forbidden or nearly so: its Kane energy 2|p|²/m is under 0.01 eV. The first transition at that point whose mean Kane energy is 1 eV or more lies 0.84 eV higher.", "Direct absorption that is under 1 per μm, but can still matter in a thick piece, begins at the least direct gap of 4.39 eV.", "Up to 11 eV, the mean ε₂, smoothed, has peaks of 1.2 at 6.7 eV and 6.4 at 10.4 eV.", "The onsets share the error of HSE06's gap. In our tests on crystals other than halides to which it gave 4 to 6 eV, HSE06 missed 14 measured band gaps by 0.4 eV on average, nearly always too narrow, and 28 edges of absorption by as much, either way."]}, "run_times": {"this_property": ["HSE06 single point (10 atoms, 4×4×4 k-mesh): 11 s on 16 vCPUs (AMD EPYC).", "r²SCAN single point with independent-particle optics, 2 runs (10 atoms, 5×5×5 k-mesh): 7 s (1 k-point for the optics, 27 empty bands) and 5.3 min (42 empty bands) on 4 vCPUs.", "Together these used 25 vCPU-minutes."]}}